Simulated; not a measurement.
{"material": "amorphous Si₈Se₇₈Te₁₄", "nominal_atomic_percent": {"Se": 78.0, "Si": 8.0, "Te": 14.0}, "how_its_cells_were_made": "A learned potential (a NEP) cooled 6 melts of about 100 atoms (starting temperature 1200 K) at 0.7 K/ps, under 0.3 GPa, and another, PET-MAD, annealed them. VASP, in r²SCAN+rVV10 without spin, then relaxed each glass's atoms and volume at 0 K. The melts were cooled under a load, which was chosen to bring six trial glasses near their measured densities. So fast a quench leaves more disorder than a real glass has, and the composition may really crystallise or unmix.", "cell": "Number 6 of 6. One cell's values scatter about the glass's.", "atoms_in_the_cell": {"Se": 78, "Si": 8, "Te": 14}, "structure": {"method": "A learned potential's quench, last relaxed in r²SCAN+rVV10 by our DFT code.", "cubic_cell_side_angstrom": 14.818, "positions_angstrom": {"Se": [[8.91, 1.21, 13.09], [11.37, 14.29, 9.01], [4.56, 1.7, 7.26], [6.33, 7.34, 11.27], [10.19, 11.52, 5.8], [8.72, 3.53, 8.22], [6.07, 13.4, 8.63], [2.25, 6.18, 8.54], [11.48, 9.12, 3.4], [3.83, 10.81, 2.51], [14.54, 2.9, 13.75], [0.36, 8.7, 14.07], [3.0, 4.97, 13.28], [2.24, 3.3, 5.13], [10.46, 7.83, 10.16], [6.77, 10.81, 12.1], [0.27, 11.43, 3.71], [1.63, 10.58, 8.45], [7.46, 9.66, 2.67], [9.25, 5.33, 6.81], [11.25, 4.25, 3.54], [11.98, 12.51, 2.44], [14.62, 7.14, 2.69], [6.07, 1.8, 3.37], [9.4, 13.1, 8.75], [9.62, 9.36, 8.67], [9.19, 3.41, 1.39], [6.22, 5.0, 10.84], [1.65, 3.91, 8.91], [0.08, 14.18, 8.65], [5.49, 10.41, 14.02], [5.42, 4.04, 3.25], [12.45, 1.5, 1.84], [10.59, 10.41, 14.52], [12.97, 11.05, 8.43], [14.19, 3.75, 8.49], [7.24, 7.79, 4.05], [0.92, 11.77, 0.15], [8.43, 4.31, 10.43], [6.07, 9.59, 8.29], [4.24, 4.54, 5.24], [9.99, 12.06, 1.26], [14.42, 6.55, 13.4], [6.69, 13.32, 2.63], [4.09, 6.63, 14.58], [3.18, 1.14, 5.41], [5.7, 1.51, 11.22], [4.78, 8.54, 10.02], [14.41, 0.28, 5.08], [7.82, 11.13, 5.69], [14.27, 8.16, 6.3], [11.71, 2.64, 11.13], [11.49, 5.95, 7.0], [5.56, 14.51, 14.23], [1.55, 14.21, 14.09], [2.03, 7.89, 2.82], [1.43, 6.13, 12.01], [2.8, 14.14, 2.52], [4.79, 13.09, 5.52], [7.82, 14.61, 9.74], [14.79, 11.9, 11.6], [1.05, 0.58, 10.57], [11.69, 5.87, 1.85], [4.79, 9.65, 6.36], [2.55, 1.5, 12.9], [8.35, 14.72, 5.83], [5.09, 7.76, 4.99], [3.37, 6.16, 1.95], [3.65, 12.92, 11.46], [8.2, 12.61, 12.68], [4.16, 14.75, 8.75], [14.72, 4.31, 0.79], [12.38, 8.73, 11.18], [5.89, 3.27, 14.52], [10.14, 7.57, 2.29], [14.21, 7.84, 9.96], [12.09, 14.8, 5.34], [11.5, 1.11, 7.31]], "Si": [[0.02, 12.02, 9.32], [1.89, 12.04, 2.17], [4.29, 0.11, 12.38], [1.48, 13.58, 11.9], [4.52, 12.84, 3.25], [7.0, 13.13, 4.91], [14.49, 9.36, 8.23], [6.66, 1.47, 13.32]], "Te": [[14.71, 2.46, 2.62], [6.73, 8.56, 0.43], [9.01, 0.87, 0.83], [12.74, 4.8, 10.34], [1.74, 6.94, 6.18], [0.74, 12.9, 5.74], [7.99, 4.64, 14.35], [13.37, 14.04, 0.99], [10.52, 11.73, 12.31], [10.78, 9.06, 6.15], [13.65, 9.07, 1.28], [8.55, 1.73, 4.01], [12.93, 4.46, 5.38], [12.0, 2.65, 13.71]]}}, "density": {"method": "The volume that VASP's r²SCAN+rVV10 gave after the learned potential's quench.", "known_error": "It was about 4% under the measured density in 32 chalcogenide glasses and films.", "g_per_cm3": 4.17}, "thermal_conductivity": {"method": "Calculated by the harmonic theory of Allen and Feldman, in r²SCAN+rVV10 without spin, by our plane-wave PAW DFT code. That relaxed the cell's atoms again at its volume, to 0.003 eV/Å, and found its force constants by perturbation theory, at 300 eV and Γ. They were interpolated to 4×4×4 wavevectors. The long-ranged forces of the Born charges are left out in this cell, where the filled and empty levels at that k-point, which may be a defect's, lie within 0.5 eV, and the levels there are smeared by 0.05 eV. A mode's diffusivity sums its couplings to the others by the heat flux, and we gave that sum's delta function a Gaussian's standard deviation of 0.34 meV, which is four spacings of the lower half of the modes. The modes have Bose–Einstein statistics, and the structure is frozen at every temperature. Anharmonicity, the long free paths of sound waves, any electrons' heat and a film's interfaces are left out.", "known_error": "It usually reads low, and it failed its check on changes. For about 35 chalcogenide glasses and films at room temperature, it gave a median of about 0.75 of the measured value, and 0.6 to 1.15 for eight in ten. Most bulk selenides read about 0.7, as did Ge₂Sb₂Te₅, the best-measured film, while one laboratory's films and two Te-rich glasses mostly read high. It followed the changes among bulk Ge–Ga–Se glasses, but among like tellurides it did worse than assuming none. Other temperatures are unchecked, and many such glasses soften or crystallise below 600 K.", "cautions": ["Some of these results are doubtful; see the notes after them."], "at_300_k_w_per_m_k": 0.117, "along_x_y_and_z_at_300_k_w_per_m_k": [0.109, 0.107, 0.136], "by_temperature_w_per_m_k": {"100 K": 0.11, "150 K": 0.114, "200 K": 0.116, "250 K": 0.117, "300 K": 0.117, "400 K": 0.118, "500 K": 0.118, "600 K": 0.118}, "notes_on_the_results": {"cautions": ["In this cell, some interpolated modes away from Γ are imaginary, and are left out."]}}, "run_times": ["r²SCAN+rVV10 relaxation, perturbation theory and Allen–Feldman sums in our DFT code (100 atoms): 1,075 s on 16 vCPUs (AMD EPYC)."]}